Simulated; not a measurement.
{"formula": "Sr2PtSnO6", "space_group": "P2_1/c", "property": "elastic stiffness", "method": {"name": "r²SCAN, from the stresses under strains of about 1% with the atoms relaxed, at 0 K", "program": "dft", "known_error": "In our tests of r²SCAN on semiconductors and insulators without moments, the bulk modulus was typically 6% from the measured one (167 crystals), and the shear modulus 4%, mostly too high (57)."}, "notes": ["The constants are the independent ones, in Voigt's notation, with x along a and y in the plane of a and b.", "The first three moduli are a polycrystal's, as Hill's means of Reuss's and Voigt's bounds, and they give the sound speeds and the Debye temperature. The hydrostatic bulk modulus is a single crystal's, in the limit of zero pressure. The minimum conductivity is Cahill's estimate of what vibrations alone would carry in the same solid fully disordered, at high temperature, and isn't the crystal's.", "An elastically stable crystal can still have unstable vibrations.", "The values leave out spin–orbit coupling.", "The remaining notes are on the crystal's structure and ground state.", "In our tests on compounds of Rh, Ir, Pd, Pt or Au with oxygen or a halogen, the gap in r²SCAN was typically 30 to 50% narrower than HSE06's, which may itself be too wide."], "structure": {"cell": {"a": 5.677, "b": 5.655, "c": 9.794, "beta": 125.27}, "sites": [["Sr", "4e", 0.2429, 0.0323, 0.7491], ["Pt", "2a", 0, 0, 0], ["Sn", "2d", 0.5, 0, 0.5], ["O", "4e", 0.1748, 0.2162, 0.462], ["O", "4e", 0.2453, 0.7132, 0.4616], ["O", "4e", 0.3209, 0.0115, 0.2483]], "relaxed_in": "r²SCAN", "starting_structure": "a calculated one from the Alexandria database"}, "values": {"bulk_modulus_GPa": 169, "shear_modulus_GPa": 71.1, "young_modulus_GPa": 187, "poisson_ratio": 0.32, "elastically_stable": true, "elastic_constants_GPa": {"C11": 252, "C12": 137, "C13": 130, "C22": 246, "C23": 101, "C33": 284, "C44": 75.2, "C55": 68.8, "C66": 79.3, "C15": -6.3, "C25": -6.4, "C35": 12.0, "C46": -5.0}, "density_g_per_cm3": 7.57, "hydrostatic_bulk_modulus_GPa": 168, "bulk_modulus_bounds_GPa": [168, 169], "shear_modulus_bounds_GPa": [69.9, 72.3], "universal_anisotropy_index": 0.18, "bulk_over_shear_modulus": 2.37, "young_moduli_along_x_y_z_GPa": [153, 167, 208], "linear_compressibilities_along_x_y_z_per_TPa": [1.72, 2.32, 1.9], "longitudinal_sound_speed_km_per_s": 5.9, "transverse_sound_speed_km_per_s": 3.06, "mean_sound_speed_km_per_s": 3.43, "debye_temperature_K": 436, "minimum_lattice_thermal_conductivity_W_per_m_K": 1.2}, "ground_state": {"method": "r²SCAN", "program": "dft", "energy_above_hull_meV_per_atom": 31, "magnetic_order": "none"}, "run_times": {"this_property": ["r²SCAN relaxation in a fixed cell for the elastic constants, 9 runs (20 atoms, 72 k-points): from 11 s (1 step) to 21 s (4 steps) on 16 vCPUs (AMD EPYC), summing to 2.5 min."]}}